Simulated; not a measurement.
{"formula": "RbMnPuS3", "space_group": "Cmcm", "property": "effective masses", "method": {"name": "r²SCAN+rVV10 without spin–orbit coupling or phonons, as the bare bands' conductivity masses, averaged over each edge's carriers at 300 K", "program": "The DFT code and BoltzTraP2 26.3.1", "known_error": "We have no test on magnets or on f bands, whose masses depend strongly on the functional."}, "notes": ["A carrier's mass is the harmonic mean over directions.", "The distance to the next band is the least at one k-point, among the states within 0.1 eV of the edge.", "A density-of-states mass is that of one band with both spins which would hold as many carriers.", "The moments are held in their order, which a real crystal may have lost at 300 K. Another order, even of nearly the same energy, can halve or double a heavy mass.", "In reality an actinide's 5f bands are much changed by spin–orbit coupling and by correlation, which are left out, so the figures for any edge that is made of them are only a rough guide.", "Coordinates of k are in the reciprocal axes of the conventional cell.", "The remaining notes are on the crystal's structure and ground state.", "A partly filled 5f shell has several states in r²SCAN, and a calculation can end in one that is up to 0.1 eV per atom above the lowest, with another gap and another ranking of the magnetic orders.", "r²SCAN puts the filled 5f levels of plutonium too high and the empty ones too low, so the real gap may be much wider than r²SCAN's.", "The ground state's two gaps alone don't show whether spin–orbit coupling has inverted the bands.", "With spin–orbit coupling a gap in r²SCAN+rVV10 is usually too narrow, unless the bands are inverted, so it needn't be nearer the real one than the gap without.", "r²SCAN+rVV10 can choose the wrong magnetic order, or give one to a crystal that really has none."], "caution": "Some of these results are doubtful; see the notes after them.", "structure": {"cell": {"a": 4.129, "b": 14.333, "c": 10.73}, "sites": [["Rb", "4c", 0, 0.2598, 0.25], ["Mn", "4c", 0, 0.5373, 0.25], ["Pu", "4a", 0, 0, 0], ["S", "4c", 0, 0.9443, 0.25], ["S", "8f", 0, 0.3777, 0.562]], "relaxed_in": "r²SCAN+rVV10", "starting_structure": "a calculated one from the Alexandria database"}, "values": {"electron_mass_mₑ": 1.2, "electron_masses_by_direction_mₑ": {"along c": 0.53, "along a": 1.8, "along b": 20}, "electron_density_of_states_mass_mₑ": 1.8, "effective_density_of_conduction_states_at_300_K_per_cm3": 6.1e+19, "conduction_bottom_at": "near k = (0.54, 0, 0)", "distance_to_the_next_conduction_band_of_its_spin_eV": 0.05, "distance_to_the_conduction_bottom_of_the_other_spin_eV": 1.5, "hole_mass_mₑ": 1.1, "hole_masses_by_direction_mₑ": {"along a": 0.42, "along c": 4.3, "along b": 25}, "hole_density_of_states_mass_mₑ": 1.5, "effective_density_of_valence_states_at_300_K_per_cm3": 4.8e+19, "valence_top_at": "Γ", "distance_to_the_next_valence_band_of_its_spin_eV": 0.0, "distance_to_the_valence_top_of_the_other_spin_eV": 0.75}, "ground_state": {"method": "r²SCAN+rVV10", "program": "dft", "energy_above_hull_meV_per_atom": 24, "magnetic_order": "ferrimagnetic"}, "notes_on_the_results": {"notes": ["Spin–orbit coupling, which is left out, takes much of r²SCAN+rVV10's gap, so the real masses may be far from these, and even several times lighter.", "HSE06 puts the conduction bottom at zone-boundary point k = (0.5, 0.5, 0), so the electrons' masses may differ from these.", "The gap of these bands, 0.55 eV, is well under HSE06's, 1.67, so their edges may be other states than the real ones, or have other shapes.", "The real crystal may be a metal, without these band edges.", "The remaining notes are on the crystal's structure and ground state.", "The ground state's moments on plutonium are the spins alone, without the orbital moments that spin–orbit coupling brings. The real moments on plutonium, and their order, may be quite different, or they may vanish."]}, "run_times": {"this_property": ["r²SCAN+rVV10 single point with band energies, 6 runs (12 atoms, 144 k-points, spin-polarised): from 27 s (bands at 1 k-point) to 1.8 min (bands at 235 k-points) on 16 vCPUs (Intel Xeon), summing to 7.4 min.", "BoltzTraP2, band interpolation and Boltzmann transport (12 atoms, 11 bands, 488 irreducible k-points): 6 s on 4 vCPUs (Intel Xeon).", "Together these used 2.0 vCPU-hours."]}}